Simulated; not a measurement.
{"formula": "SmCrO3", "space_group": "Pnma", "property": "the elastic constants, and the bulk, shear and Young's moduli, in a hybrid", "method": {"name": "small strains in a hybrid, starting from the crystal as relaxed in PBE0", "program": "dft", "run_in": "PBE0", "as_run": ["The DFT code strained the relaxed crystal in PBE0. Its stresses aren't corrected for its coarse k-mesh, since we make no such correction for a magnetic insulator."], "in_general": "The crystal is strained slightly along each independent direction, in the hybrid that relaxed it and its own magnetic order. Each cell's atoms are relaxed on a coarse k-mesh, and r²SCAN's change of stress on a fine one corrects for that, except in a magnetic or correlated insulator, or where a strain nearly closes r²SCAN's gap. The moduli are Hill's means at 0 K. The DFT code relaxes the crystal and each strained cell's atoms, and gives the stresses. Our own scripts combine them and fit the constants.", "caveats": ["Our PAW files hold the 4f electrons of Sm in the core, as those of a trivalent ion, so its 4f moments and levels are left out unless a method treats that shell by name."]}, "notes": ["The DFT code strained the relaxed crystal in PBE0. Its stresses aren't corrected for its coarse k-mesh, since we make no such correction for a magnetic insulator."], "values": {"bulk_modulus_in_GPa": 203, "shear_modulus_in_GPa": 105, "Young's_modulus_in_GPa": 269}, "structure": {"cell": {"a": 5.521, "b": 7.627, "c": 5.338}, "sites": [["Sm", "4c", 0.0563, 0.25, 0.4862], ["Cr", "4a", 0, 0, 0], ["O", "4c", 0.4746, 0.25, 0.5898], ["O", "8d", 0.2052, 0.5472, 0.703]], "relaxed_in": "PBE0", "starting_structure": "a calculated one from the Materials Project"}, "notes_on_the_results": {"notes": ["Elastic constants in GPa (atoms relaxed under strains of about 1%, x along a and y in the plane of a and b): C₁₁ = 298, C₁₂ = 123, C₁₃ = 166, C₂₂ = 367, C₂₃ = 130, C₃₃ = 331, C₄₄ = 101, C₅₅ = 121, C₆₆ = 121.", "A polycrystal, by Hill's mean: bulk modulus 203 GPa, shear modulus 105 GPa, Young's modulus 269 GPa, Poisson's ratio 0.28."]}, "run_times": {"this_calculation": ["PBE0 relaxation in a fixed cell for the elastic constants, 7 runs (20 atoms, 24 k-points, spin-polarised): from 5.6 min (5 steps) to 17 min (6 steps) on 16 vCPUs, summing to 77 min."]}}